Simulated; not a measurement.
{"formula": "C3HO6Tb", "space_group": "Pnma", "property": "lattice thermal conductivity", "of": {"temperature_K": 300}, "method": {"name": "harmonic phonons by finite displacements in r²SCAN+rVV10", "program": "Our DFT code for the forces and phonopy 4.13 for the interpolation, with our own scripts for the force constants and sums", "known_error": "In our tests of r²SCAN, 11 of 136 crystals with a measured structure had an imaginary mode, and in 7 crystals whose lowest mode was at 20i to 73i cm⁻¹, VASP's lay within 9 cm⁻¹ of it."}, "notes": ["Our tests of these vibrations against measurement had no crystal with a partly filled 4f shell in the core.", "The remaining notes are on the crystal's structure and ground state.", "Tb is calculated as trivalent, with its 4f electrons held in the core, so their moment and levels are left out. Its PAW file is pslibrary's, regenerated with an added f projector that was set by agreement with VASP.", "Tb's filled 4f level can really lie above the anions' bands, and narrow the gap greatly.", "The gap in r²SCAN+rVV10 is usually too narrow, unless a real 4f level lies inside it."], "caution": "Some of these results are doubtful; see the notes after them.", "values": {"conductivity_W_per_m_K": null}, "structure": {"cell": {"a": 6.984, "b": 10.495, "c": 6.546}, "sites": [["Tb", "4c", 0.2017, 0.25, 0.1334], ["H", "4c", 0.2837, 0.25, 0.6192], ["C", "4c", 0.1281, 0.25, 0.6297], ["C", "8d", 0.0958, 0.5211, 0.9516], ["O", "4c", 0.0348, 0.25, 0.4629], ["O", "4c", 0.0543, 0.25, 0.8029], ["O", "8d", 0.0877, 0.6238, 0.8506], ["O", "8d", 0.24, 0.0456, 0.9794]], "relaxed_in": "r²SCAN+rVV10", "starting_structure": "a measured one from the Crystallography Open Database"}, "ground_state": {"method": "r²SCAN+rVV10", "program": "our DFT code", "energy_above_hull_meV_per_atom": 73, "magnetic_order_without_4f_moments": "none"}, "notes_on_the_results": {"notes": ["No conductivity was calculated, since the Boltzmann equation needs every phonon to be real.", "There are imaginary modes at 1 of the 8 wavevectors that were calculated. The lowest calculated mode is 40i cm⁻¹ at Γ. It has 54% of its kinetic energy on O, 32% on C and 14% on H. H moves furthest. So the crystal would distort at 0 K, unless zero-point motion prevents it. Heat can make such a structure stable, which harmonic phonons can't show."]}, "run_times": {"this_property": ["Our DFT code, r²SCAN+rVV10 single point, 164 runs: from 16 s (44 atoms, 32 k-points) to 1.9 min (88 atoms, 16 k-points) on 16 vCPUs, summing to 1.9 h.", "Our DFT code, r²SCAN DFPT permittivity and Born charges with their ground state (44 atoms, 24 k-points): 4.0 min on 16 vCPUs (Intel Xeon).", "phonopy, phonon spectrum and thermal properties from given force constants (44 atoms): 30 s on 4 vCPUs (Intel Xeon).", "phonopy, phonon density of states from given force constants (44 atoms): 5 s on 4 vCPUs (Intel Xeon).", "Together these used 31 vCPU-hours."]}}